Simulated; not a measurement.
{"formula": "AgCuSn2S4", "space_group": "Fmm2", "property": "plasma frequency and Fermi velocity", "method": {"name": "r²SCAN", "program": "The DFT code and BoltzTraP2 26.3.1", "known_error": "In our tests on 28 metals, its plasma frequencies missed the measured ones by 13% in the median and were mostly too high, most of all in the magnets Fe and FeSn, at 1.7 and 2.6 times the measured."}, "notes": ["BoltzTraP2 interpolated the bands from 3736 irreducible k-points. The sums over the Fermi surface are at 300 K, without spin–orbit coupling. The plasma frequency is Drude's, unscreened. All electrons are taken to have one mean free path λ, which isn't calculated. Correlations that make electrons heavier are left out."], "caution": "Some of these results are doubtful; see the notes after them.", "structure": {"cell": {"a": 7.88, "b": 9.483, "c": 9.771}, "sites": [["Ag", "4a", 0, 0, 0], ["Cu", "4a", 0, 0, 0.5015], ["Sn", "8b", 0.25, 0.25, 0.2376], ["S", "8c", 0, 0.2283, 0.4042], ["S", "8d", 0.2316, 0, 0.6457]], "relaxed_in": "r²SCAN", "starting_structure": "a calculated one from the Alexandria database"}, "values": {"plasma_frequency_eV": 2.88, "rms_fermi_velocity_1e5_m_per_s": 7.49, "resistivity_times_mean_free_path_1e-16_ohm_m2": 49.2, "lowest_plasma_frequency_eV": 0.96, "highest_plasma_frequency_eV": 4.75, "resistivity_times_mean_free_path_along_best_axis_1e-16_ohm_m2": 19.1, "resistivity_times_mean_free_path_along_worst_axis_1e-16_ohm_m2": 304}, "ground_state": {"method": "r²SCAN", "program": "dft", "energy_above_hull_meV_per_atom": 104, "magnetic_order": "none"}, "notes_on_the_results": {"notes": ["The plasma frequency is 4.75 eV along b, 1.15 along c and 0.96 along a, with a root mean square of 2.88. On their own k-mesh, these sums have 0.13 states per eV and atom at the Fermi level.", "The resistivity times λ is 19.1 × 10⁻¹⁶ Ω m² along b, 192 along c and 304 along a, with a harmonic mean of 49.2.", "Its free electrons move almost only along one direction. Such a metal often opens a gap by a Peierls distortion, which needs a larger cell or less symmetry than the relaxation allows."]}, "run_times": {"this_property": ["r²SCAN single point with band energies (8 atoms, 288 k-points, bands at 86 k-points): 47 s on 4 vCPUs (AMD EPYC).", "r²SCAN single point with band energies, 9 runs (8 atoms, 288 k-points): from 15 s (bands at 216 k-points) to 48 s (bands at 1,868 k-points) on 16 vCPUs (AMD EPYC), summing to 4.3 min.", "BoltzTraP2, band interpolation and Boltzmann transport, 4 runs (8 atoms, 2 bands): from 3 s (216 irreducible k-points) to 15 s (1,331 irreducible k-points) on 4 vCPUs (Intel Xeon), summing to 27 s.", "BoltzTraP2, band interpolation and Boltzmann transport (8 atoms, 2 bands, 3,736 irreducible k-points): 36 s on 32 vCPUs (AMD EPYC).", "Together these used 93 vCPU-minutes."]}}